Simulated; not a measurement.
{"formula": "Cs2NiCrS4", "space_group": "Fddd", "property": "electric field gradients and quadrupole couplings", "method": {"name": "r²SCAN+rVV10", "program": "our DFT code", "known_error": "In our tests on 74 crystals, none a known magnet or with a U, 83 quadrupole couplings lay typically 10% from the measured ones, but small ones can be far off, and in four salts with nearly degenerate d orbitals Fe's Mössbauer splittings were mostly 1.6 to 3 times too large."}, "notes": ["The gradients are for atoms at rest. Vzz is the tensor's principal value of largest size. A coupling is the size of eQVzz/h, for the isotope's tabulated quadrupole moment Q (Stone, IAEA, INDC(NDS)-0833, 2021).", "The gradient at Ni is less sure than the known error says. In our repeats of gradients over 0.3 × 10²¹ V/m² that passed our other checks, our DFT code's and VASP's sizes differed by over a quarter at 17 of 48 sites of Ni and 12 of 44 of Ir, against 4% of all others.", "The gradients are those of the magnetic state, whose order, uneven filling of the orbitals or slight distortion can give a site a gradient or an asymmetry that the structure's symmetry forbids. Where it makes a site's atoms differ, the largest is given. An NQR line leaves out the hyperfine field of that order, which would split it.", "The remaining notes are on the crystal's structure and ground state.", "r²SCAN's large moments can open a gap in a chalcogenide or pnictide of Fe, Co or Ni that is really a metal, as FeSe is, though a real gap may also be over twice as wide.", "r²SCAN+rVV10 can choose the wrong magnetic order, or give one to a crystal that really has none."], "caution": "Some of these results are doubtful; see the notes after them.", "structure": {"origin_choice": 2, "cell": {"a": 5.221, "b": 13.986, "c": 23.861}, "sites": [["Cs", "16g", 0.125, 0.125, 0.4469], ["Ni", "8a", 0.125, 0.125, 0.125], ["Cr", "8b", 0.125, 0.125, 0.625], ["S", "32h", 0.1139, 0.2876, 0.9258]], "relaxed_in": "r²SCAN+rVV10", "starting_structure": "a calculated one from the Alexandria database"}, "values": {"sites": {"Cs": {"Vzz_1e21_V_per_m2": 2.16, "asymmetry": 0.92, "isotope": "133Cs", "quadrupole_coupling_size_MHz": 0.179, "highest_NQR_line_MHz": 0.035}, "Ni": {"Vzz_1e21_V_per_m2": -1.67, "asymmetry": 0.56, "isotope": "61Ni", "quadrupole_coupling_size_MHz": 6.54, "highest_NQR_line_MHz": 3.44}, "Cr": {"Vzz_1e21_V_per_m2": -4.78, "asymmetry": 0.19, "isotope": "53Cr", "quadrupole_coupling_size_MHz": 17.3, "highest_NQR_line_MHz": 8.72}, "S": {"Vzz_1e21_V_per_m2": -3.64, "asymmetry": 0.24, "Vzz_axis": "at 90° to its shortest bond (to Cr)", "isotope": "33S", "quadrupole_coupling_size_MHz": 6.11, "highest_NQR_line_MHz": 3.09}}}, "ground_state": {"method": "r²SCAN+rVV10", "program": "our DFT code", "energy_above_hull_meV_per_atom": 40, "magnetic_order": "ferrimagnetic"}, "notes_on_the_results": {"notes": ["By Löwdin's projections, S's p orbital along the axis of Vzz holds 1.57 electrons, and the two across it 1.48 each on average. These counts move charge from anions to cations, so they compare only between sites with like neighbours, and to about 0.03 electron. In our tests an imbalance of under 0.2 electron followed the gradient poorly.", "Where the asymmetry is near 1, Vzz's sign and axis say little."]}, "run_times": {"this_property": ["Our DFT code, r²SCAN+rVV10 single point with electric field gradients (16 atoms, 160 k-points, spin-polarised): 2.8 min on 16 vCPUs (Intel Xeon).", "Our DFT code, r²SCAN+rVV10 single point (16 atoms, 160 k-points, spin-polarised): 1.8 min on 16 vCPUs (Intel Xeon).", "Together these used 73 vCPU-minutes."]}}